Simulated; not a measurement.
{"formula": "TlAgFeCl5", "space_group": "C2/c", "property": "band gap", "method": {"name": "HSE06, without phonons or spin–orbit coupling, but for the values that name the coupling", "program": "dft", "known_error": "In our tests on 44 magnetic insulators of 3d metals, HSE06 missed the measured gap, mostly an edge of absorption, by 0.7 eV on average, and was usually too wide."}, "notes": ["Whether the gap is direct is judged in the zone of the magnetic cell, which is twice as large as the crystal's primitive cell and folds its bands.", "That is with the moments along c, and is only an estimate, since a magnet's band edges may be other states in the two methods.", "The remaining notes are on the crystal's structure and ground state.", "r²SCAN+U+rVV10 can choose the wrong magnetic order, or give one to a crystal that really has none."], "values": {"band_gap_eV": 1.93, "gap_type": "direct", "least_direct_gap_eV": 1.93, "band_gap_with_spin_orbit_eV": 1.9, "sizes_of_the_largest_moments_within_atomic_spheres_μB": {"Fe": 3.92, "Cl": 0.14}}, "structure": {"cell": {"a": 8.967, "b": 12.183, "c": 8.688, "beta": 111.7}, "sites": [["Tl", "4e", 0, 0.3358, 0.25], ["Ag", "4a", 0, 0, 0], ["Fe", "4e", 0, 0.673, 0.25], ["Cl", "4e", 0, 0.0892, 0.25], ["Cl", "8f", 0.1268, 0.2209, 0.6308], ["Cl", "8f", 0.1678, 0.4293, 0.9499]], "relaxed_in": "r²SCAN+U+rVV10 (U = 2.5 eV on Fe)", "starting_structure": "a calculated one from the Alexandria database"}, "ground_state": {"method": "r²SCAN+U+rVV10", "program": "dft", "energy_above_hull_meV_per_atom": 33, "band_gap_eV": 1.04, "band_gap_with_spin_orbit_eV": 1.02, "magnetic_order": "antiferromagnetic"}, "notes_on_the_results": {"notes": ["The gap with spin–orbit coupling is HSE06's, less the 0.03 eV that the coupling takes from the gap in r²SCAN+U+rVV10 on this structure."]}, "run_times": {"this_property": ["HSE06 single point with band energies (32 atoms, 8 k-points, bands at 5 k-points, spin-polarised): 2.3 min on 32 vCPUs (Intel Xeon)."]}}